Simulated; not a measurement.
{"formula": "MnFe2Sb2(PO4)6", "space_group": "R-3", "property": "phonon spectrum", "method": {"name": "harmonic phonons by finite displacements in r²SCAN+U", "program": "The DFT code for the forces and phonopy 4.13 for the interpolation, with our own scripts for the force constants and sums", "known_error": "In our tests of r²SCAN on magnetic insulators, mostly with a U, the highest optical frequency at Γ, without any longitudinal shift, was typically 1% from the measured one and at worst 35% (17 crystals), and the entropy, which lacks the spins' part, up to 22% too low (4)."}, "notes": ["The force constants are from frozen waves at 4 distinct wavevectors, on a superlattice that is at least 16 Å across.", "The LO–TO splitting is from Born charges and ε∞ found by perturbation theory with PBEsol+U, on the crystal as relaxed in PBEsol+U, with a U of 3.5 eV on Fe and 3.9 eV on Mn, so the longitudinal modes and the highest frequency are less sure than the rest.", "The optical frequencies at Γ are without the shift of the longitudinal modes.", "The sums over the modes are given whether or not the crystal survives to each temperature, and leave out anharmonicity, thermal expansion and the spins' part.", "The forces are those of its calculated ferrimagnetic order at 0 K.", "An instability between the calculated wavevectors could be missed, as could a weak one to a uniform strain.", "The Debye temperature is that of a Debye spectrum with the same mean frequency, and can lie far from the usual one, which rests on the sound waves.", "The dispersion's lines are in the reciprocal axes of the conventional cell, and run from Γ up to the wave that doubles the primitive cell. A point with * is interpolated, which is least sure for the lowest branches, and can make a real mode imaginary. At ζ = 0 the longitudinal modes have their shift for that direction. Only the lowest and the highest modes are listed, and … stands for the rest.", "Wavevectors q are in the reciprocal axes of the conventional cell.", "The values leave out spin–orbit coupling.", "The remaining notes are on the crystal's structure and ground state.", "In our tests on oxides, the gap in r²SCAN with a U missed measured ones by 0.5 eV on average, and was about as often too wide as too narrow.", "r²SCAN+U can choose the wrong magnetic order, or give one to a crystal that really has none."], "structure": {"cell": {"a": 8.367, "c": 21.799}, "sites": [["Mn", "3a", 0, 0, 0], ["Fe", "6c", 0, 0, 0.1461], ["Sb", "6c", 0, 0, 0.3545], ["P", "18f", 0.0067, 0.2943, 0.7492], ["O", "18f", 0.0016, 0.2002, 0.8084], ["O", "18f", 0.026, 0.191, 0.0804], ["O", "18f", 0.0744, 0.2206, 0.6953], ["O", "18f", 0.0799, 0.2194, 0.405]], "relaxed_in": "r²SCAN+U (U = 1.7 eV on Mn and 2.5 eV on Fe)", "starting_structure": "a calculated one from the Materials Project"}, "values": {"has_imaginary_modes": false, "highest_frequency_cm-1": 1287, "optical_frequencies_at_gamma_cm-1": [52, 52, 98, 98, 102, 111, 111, 126, 132, 132, 147, 147, 160, 160, 168, 172, 186, 188, 188, 189, 224, 224, 225, 230, 230, 233, 241, 244, 248, 248, 269, 271, 271, 288, 291, 291, 308, 308, 318, 328, 328, 346, 349, 349, 354, 355, 355, 363, 363, 367, 402, 408, 408, 408, 451, 451, 451, 467, 467, 472, 533, 533, 536, 536, 558, 562, 562, 562, 569, 578, 589, 589, 615, 637, 637, 661, 661, 668, 951, 951, 971, 971, 993, 1003, 1003, 1007, 1009, 1009, 1030, 1030, 1035, 1035, 1051, 1055, 1126, 1129, 1129, 1131, 1131, 1147, 1204, 1242], "highest_longitudinal_frequency_at_gamma_cm-1": 1283, "frequencies_at_zone_boundary_cm-1": {"q = (1/2, 0, 1/2)": [46, 56, 66, 83, 87, 88, 92, 97, 102, 105, 112, 115, 133, 143, 147, 150, 156, 162, 175, 184, 195, 195, 211, 212, 223, 230, 233, 233, 238, 240, 246, 249, 251, 259, 263, 268, 286, 286, 289, 321, 327, 328, 334, 338, 344, 349, 350, 351, 355, 356, 363, 377, 377, 386, 397, 408, 408, 454, 459, 461, 461, 469, 470, 534, 537, 547, 547, 555, 556, 564, 564, 573, 573, 584, 588, 631, 640, 641, 648, 666, 666, 952, 956, 972, 981, 996, 997, 1004, 1004, 1017, 1023, 1030, 1031, 1040, 1044, 1057, 1069, 1119, 1124, 1135, 1141, 1162, 1165, 1234, 1236], "q = (0, 1/2, 1)": [53, 55, 74, 80, 85, 90, 90, 95, 101, 111, 114, 115, 119, 131, 134, 142, 150, 154, 173, 197, 203, 205, 207, 221, 223, 223, 235, 236, 237, 242, 246, 246, 256, 258, 277, 282, 288, 295, 300, 306, 318, 327, 332, 335, 342, 348, 349, 356, 357, 361, 363, 370, 372, 380, 398, 400, 409, 454, 459, 461, 467, 468, 472, 531, 532, 544, 545, 555, 558, 565, 572, 574, 578, 582, 585, 630, 641, 645, 654, 658, 664, 950, 959, 978, 978, 999, 1000, 1005, 1009, 1014, 1016, 1032, 1033, 1037, 1042, 1059, 1066, 1122, 1124, 1136, 1142, 1148, 1157, 1223, 1259], "q = (0, 0, 3/2)": [55, 55, 72, 72, 79, 102, 102, 105, 105, 107, 115, 115, 134, 134, 153, 154, 175, 179, 179, 181, 181, 189, 192, 218, 218, 225, 228, 232, 232, 237, 242, 242, 249, 267, 273, 273, 289, 289, 292, 324, 324, 324, 325, 325, 331, 347, 347, 350, 350, 373, 373, 381, 396, 396, 400, 402, 423, 449, 449, 453, 466, 466, 475, 539, 539, 540, 540, 558, 565, 569, 569, 573, 574, 574, 576, 639, 647, 647, 654, 654, 660, 953, 953, 974, 974, 992, 1004, 1004, 1005, 1005, 1030, 1030, 1036, 1036, 1047, 1048, 1083, 1125, 1125, 1134, 1134, 1141, 1155, 1202, 1287]}, "dispersion_cm-1": {"(ζ, 0, 0)": {"ζ = 0": [0, 0, 0, 52, 52, 98, 102, 102, 111, 112, 126, 132, 132, 147, 147, 160, 162, 168, 172, 186, "…", 1131, 1131, 1147, 1198, 1204, 1242], "ζ = 3/4*": [51, 60, 63, 69, 82, 90, 95, 99, 109, 111, 115, 122, 130, 141, 142, "…", 1139, 1147, 1159, 1210, 1271], "ζ = 3/2": [53, 55, 74, 80, 85, 90, 90, 95, 101, 111, 114, 115, 119, 131, 134, "…", 1142, 1148, 1157, 1223, 1259]}, "(ζ, ζ, 0)": {"ζ = 0": [0, 0, 0, 52, 52, 98, 102, 102, 111, 112, 126, 132, 132, 147, 147, 160, 162, 168, 172, 186, "…", 1131, 1131, 1147, 1198, 1204, 1242], "ζ = 1/3*": [45, 64, 67, 74, 81, 85, 91, 94, 104, 108, 110, 121, 124, 135, 146, "…", 1143, 1155, 1165, 1227, 1247], "ζ = 1/2": [53, 55, 74, 80, 85, 90, 90, 95, 101, 111, 114, 115, 119, 131, 134, "…", 1142, 1148, 1157, 1223, 1259]}, "(0, 0, ζ)": {"ζ = 0": [0, 0, 0, 52, 52, 98, 98, 102, 111, 111, 127, 132, 132, 147, 147, 160, 160, 168, 183, 188, 188, 189, 191, 224, 224, "…", 1129, 1129, 1131, 1131, 1148, 1204, 1283], "ζ = 3/4*": [41, 41, 58, 58, 69, 92, 95, 95, 108, 108, 133, 134, 134, 142, 142, 162, 162, 168, 182, 186, 186, 186, 192, 221, "…", 1130, 1133, 1133, 1154, 1203, 1285], "ζ = 3/2": [55, 55, 72, 72, 79, 102, 102, 105, 105, 107, 115, 115, 135, 135, 153, 154, 175, 179, 179, 181, 181, 189, 192, "…", 1134, 1134, 1141, 1155, 1202, 1287]}}, "density_of_states": {"bin_width_cm-1": 100, "percent_of_modes": [8, 13, 17, 15, 8, 11, 6, 0, 0, 5, 10, 6, 2]}, "mean_frequency_cm-1": 498, "mean_frequency_by_element_cm-1": {"Mn": 128, "Fe": 255, "Sb": 248, "P": 648, "O": 516}, "debye_temperature_of_the_mean_frequency_K": 955, "widest_gap_cm-1": 280, "branch_groups": [{"branches": 57, "range_cm-1": [0, 423], "kinetic_energy_percent": {"O": 66}}, {"branches": 6, "range_cm-1": [449, 475], "kinetic_energy_percent": {"O": 94}}, {"branches": 12, "range_cm-1": [529, 590], "kinetic_energy_percent": {"O": 63, "P": 33}}, {"branches": 6, "range_cm-1": [615, 669], "kinetic_energy_percent": {"O": 61, "P": 34}}, {"branches": 16, "range_cm-1": [949, 1094], "kinetic_energy_percent": {"O": 77, "P": 23}}, {"branches": 8, "range_cm-1": [1119, 1287], "kinetic_energy_percent": {"O": 65, "P": 35}}], "zero_point_energy_meV_per_atom": 92.5, "vibrational_free_energy_meV_per_atom": {"50 K": 92, "100 K": 91, "200 K": 83, "298 K": 70, "600 K": -3, "1000 K": -152}, "vibrational_entropy_J_per_K_mol_atoms": {"50 K": 1.2, "100 K": 4.1, "200 K": 10.6, "298 K": 16.3, "600 K": 29.6, "1000 K": 41.1}, "isochoric_heat_capacity_J_per_K_mol_atoms": {"50 K": 2.4, "100 K": 6.4, "200 K": 12.4, "298 K": 16.1, "600 K": 21.5, "1000 K": 23.5}, "isochoric_specific_heat_at_298_K_J_per_g_K": 0.577, "mean_on_site_force_constant_N_per_m": {"Mn": 71, "Fe": 270, "Sb": 653, "P": 1001, "O": 361}, "rms_displacement_along_one_axis_at_298_K_Å": {"Mn": 0.113, "Fe": 0.073, "Sb": 0.064, "P": 0.069, "O": 0.109}, "rms_displacement_along_one_axis_at_0_K_Å": {"Mn": 0.053, "Fe": 0.04, "Sb": 0.03, "P": 0.039, "O": 0.061}, "rms_displacement_by_axis_at_298_K_Å": {"Mn": {"c": 0.082, "perpendicular to c": 0.126}, "Fe": {"c": 0.066, "perpendicular to c": 0.077}, "Sb": {"c": 0.068, "perpendicular to c": 0.062}, "P": {"c": 0.073, "perpendicular to c": 0.066}, "O": {"c": 0.117, "perpendicular to c": 0.105}}}, "ground_state": {"method": "r²SCAN+U", "program": "dft", "energy_above_hull_meV_per_atom": 0, "magnetic_order": "ferrimagnetic"}, "notes_on_the_results": {"notes": ["The zone's boundary is listed only where a wave doubles the cell. The softest mode there has 78% of its kinetic energy on O and 10% on Sb. O moves furthest."]}, "run_times": {"this_property": ["r²SCAN+U single point, 164 runs (spin-polarised): from 18 s (35 atoms, 4×4×4 k-mesh) to 4.5 min (70 atoms, 32 k-points) on 16 vCPUs, summing to 4.0 h.", "PBEsol+U single point (35 atoms, 3×3×3 k-mesh, spin-polarised): 16 s on 4 vCPUs (AMD EPYC).", "PBEsol+U single point (35 atoms, 98 k-points, spin-polarised): 14 s on 16 vCPUs (AMD EPYC).", "PBEsol+U relaxation (35 atoms, 3×3×3 k-mesh, spin-polarised, 6 steps): 18 s on 16 vCPUs (AMD EPYC).", "PBEsol+U single point with band energies, 3 runs (35 atoms, 98 k-points, spin-polarised): from 19 s (bands at 15 k-points) to 31 s (bands at 45 k-points) on 16 vCPUs, summing to 73 s.", "PBEsol+U DFPT permittivity and Born charges with their ground state (35 atoms, 50 k-points, further k-points of its own for the field's response, spin-polarised): 81 s on 16 vCPUs (AMD EPYC).", "phonopy, phonon spectrum and thermal properties from given force constants (35 atoms): 49 s on 4 vCPUs (Intel Xeon).", "phonopy, phonon density of states from given force constants (35 atoms): 19 s on 4 vCPUs (Intel Xeon).", "phonopy, phonon dispersion from given force constants (35 atoms): 2 s on 4 vCPUs (Intel Xeon).", "Together these used 65 vCPU-hours."]}}